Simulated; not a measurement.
{"material": "GaP₀.₂₅Sb₀.₇₅/ZnSe₀.₆₂₅Te₀.₃₇₅ on InP(110)", "family": "junctions between semiconductors of different families", "design": {"substrate": "InP", "face": "110", "first": "GaP0.25Sb0.75", "second": "ZnSe0.625Te0.375"}, "junction": "GaP₀.₂₅Sb₀.₇₅/ZnSe₀.₆₂₅Te₀.₃₇₅ on InP(110)", "substrate": "InP", "face": "110", "method": "VASP. Each layer is strained to the substrate's lattice and relaxed in r²SCAN+rVV10. Its band edges are HSE06's, plus the shift that spin–orbit coupling gives the valence edge in r²SCAN. A superlattice of the two, relaxed in r²SCAN, lines them up. An alloy's conduction edge is the centre of its lowest unfolded valley. Its valence edge comes from the centre of its cell's three top levels, split again by the standard three-band formula, with its parents' calculated splitting under this strain and the cell's own strength of spin–orbit coupling.", "check_against_measurements": {"summary": "Against 14 measured junctions between families, the barrier for holes missed by 0.38 eV on average and by up to 0.75. Ten have germanium or its tin alloy as one side, six of them from one laboratory, and all ten steps came out too large in size. Only two join a III–V to a II–VI, and both came out about 0.2 eV too small. The other two, with silicon and copper chloride, came out 0.6 eV too small, and silicon-rich layers were left out of these rules after that was seen. Ten were measured on (001), where the offset depends on the interface's make-up, and all were calculated on (110). Barriers for electrons missed by 0.34 on average, their changes were no better than predicting none, and the gaps weren't scored.", "properties": {"barrier for holes": {"bar": "missed, with values 0.38 eV off on average against a bar of 0.34, though its error in a change is 0.17 where predicting no change has 0.49", "least_change_taken_as_resolved": "0.65 eV"}}, "failed": {"barrier for electrons": "an error in a change of 0.34 eV, against a bar of 0.17 and 0.33 for predicting no change"}}, "limits": "The atoms are at rest and the interfaces abrupt. Each layer is taken as coherent and uniform, whether or not it could be grown so. This method's gaps are mostly too small, by up to about 0.3 eV in cubic III–V compounds, 0.5 in cubic II–VI ones and 0.9 in ZnO, so it can close a narrow gap that is really open. Real interfaces between families mix and dope each other, which is left out. Against the centre of the top levels in cells of 256 atoms, in r²SCAN without spin–orbit coupling, an alloy's valence edge was mostly within 0.04 eV, but up to 0.12 too low in alloys of very unlike anions, whose highest, partly localised level lay up to 0.18 above it. The small cell also mixes the valleys, so the conduction edge can lie 0.3 eV above the cell's lowest level, and is then uncertain by about 0.1.", "definition": "A barrier is the step in energy that a carrier meets in passing from the first layer into the second, as the mean of the superlattice's two interfaces. For electrons it is the second layer's conduction edge less the first's, and for holes the first layer's valence edge less the second's.", "barriers_eV": {"HSE06": {"electrons": -0.142, "holes": 1.012}, "HSE06 with spin–orbit coupling": {"electrons": -0.142, "holes": 1.021}}, "alignment_as_calculated": "of type II, with electrons in the second layer and holes in the first, whose edges lie 0.72 eV apart, though its smaller barrier is near enough to zero for the method's error to change the type", "first_layer": {"material": "GaP0.25Sb0.75", "cell": "one special quasirandom structure of 32 atoms", "unstrained_a_by_Vegards_law_A": 5.941, "mean_strain_in_plane_percent": -0.94, "strain_along_growth_axis_percent": 0.51, "mean_tensile_stress_in_plane_GPa": -1.2, "mean_bond_lengths_A": {"Ga–P": 2.409, "Ga–Sb": 2.616}, "band_gap_eV": {"HSE06": 1.032, "HSE06 with spin–orbit coupling": 0.861}, "HSE06_valleys_above_conduction_edge_eV": {"Γ": [0.0], "L": [0.18, 0.18, 0.05, 0.06], "Δ": [0.37, 0.35, 0.18], "X": [0.46, 0.41, 0.22]}, "splitting_of_top_two_valence_bands_from_its_parents_under_this_strain_eV": 0.074, "small_cells_own_highest_level_above_the_valence_edge_eV": -0.001, "structure_before_relaxing": {"cell_A": [[8.323, 0.0, 0.0], [0.0, 11.77, 0.0], [0.0, 0.0, 8.45]], "symbols": ["Ga", "P", "Ga", "P", "Ga", "Sb", "Ga", "Sb", "Ga", "Sb", "Ga", "P", "Ga", "Sb", "Ga", "P", "Ga", "Sb", "Ga", "Sb", "Ga", "Sb", "Ga", "Sb", "Ga", "Sb", "Ga", "Sb", "Ga", "Sb", "Ga", "Sb"], "positions_A": [[0.0, 0.0, 1.056], [0.0, 1.471, 3.169], [2.081, 2.942, 3.169], [2.081, 4.414, 1.056], [0.0, 0.0, 5.281], [0.0, 1.471, 7.394], [2.081, 2.942, 7.394], [2.081, 4.414, 5.281], [0.0, 5.885, 1.056], [0.0, 7.356, 3.169], [2.081, 8.828, 3.169], [2.081, 10.299, 1.056], [0.0, 5.885, 5.281], [0.0, 7.356, 7.394], [2.081, 8.828, 7.394], [2.081, 10.299, 5.281], [4.161, 0.0, 1.056], [4.161, 1.471, 3.169], [6.242, 2.942, 3.169], [6.242, 4.414, 1.056], [4.161, 0.0, 5.281], [4.161, 1.471, 7.394], [6.242, 2.942, 7.394], [6.242, 4.414, 5.281], [4.161, 5.885, 1.056], [4.161, 7.356, 3.169], [6.242, 8.828, 3.169], [6.242, 10.299, 1.056], [4.161, 5.885, 5.281], [4.161, 7.356, 7.394], [6.242, 8.828, 7.394], [6.242, 10.299, 5.281]]}, "structure_after_relaxing": {"cell_A": [[8.323, 0.0, 0.0], [0.0, 11.77, 0.0], [0.0, 0.0, 8.445]], "symbols": ["Ga", "P", "Ga", "P", "Ga", "Sb", "Ga", "Sb", "Ga", "Sb", "Ga", "P", "Ga", "Sb", "Ga", "P", "Ga", "Sb", "Ga", "Sb", "Ga", "Sb", "Ga", "Sb", "Ga", "Sb", "Ga", "Sb", "Ga", "Sb", "Ga", "Sb"], "positions_A": [[0.148, 0.014, 1.188], [0.101, 1.426, 3.135], [1.966, 2.938, 3.035], [2.05, 4.369, 1.091], [0.167, 0.041, 5.132], [0.073, 1.423, 7.404], [2.07, 3.066, 7.546], [2.059, 4.359, 5.264], [0.162, 5.804, 1.06], [0.072, 7.388, 3.14], [2.073, 9.066, 3.165], [2.048, 10.337, 1.082], [0.029, 5.932, 5.281], [0.069, 7.389, 7.42], [2.049, 9.092, 7.387], [2.05, 10.342, 5.247], [4.005, -0.11, 1.064], [4.119, 1.438, 3.141], [6.417, 2.752, 3.152], [6.263, 4.368, 1.078], [3.986, -0.07, 5.267], [4.082, 1.429, 7.413], [6.245, 2.873, 7.388], [6.27, 4.366, 5.244], [3.989, 5.768, 1.085], [4.077, 7.387, 3.141], [6.236, 8.794, 3.139], [6.263, 10.344, 1.079], [4.136, 5.895, 5.26], [4.084, 7.388, 7.42], [6.256, 8.837, 7.413], [6.258, 10.334, 5.25]]}}, "second_layer": {"material": "ZnSe0.625Te0.375", "cell": "one special quasirandom structure of 32 atoms", "unstrained_a_by_Vegards_law_A": 5.812, "mean_strain_in_plane_percent": 1.26, "strain_along_growth_axis_percent": -0.81, "mean_tensile_stress_in_plane_GPa": 1.5, "mean_bond_lengths_A": {"Zn–Se": 2.482, "Zn–Te": 2.619}, "band_gap_eV": {"HSE06": 1.901, "HSE06 with spin–orbit coupling": 1.74}, "HSE06_valleys_above_conduction_edge_eV": {"Γ": [0.0], "L": [0.96, 0.96, 1.11, 1.11], "X": [1.37, 1.37, 1.34], "Δ": [1.45, 1.45, 1.44]}, "splitting_of_top_two_valence_bands_from_its_parents_under_this_strain_eV": 0.093, "small_cells_own_highest_level_above_the_valence_edge_eV": 0.089, "structure_before_relaxing": {"cell_A": [[8.323, 0.0, 0.0], [0.0, 11.77, 0.0], [0.0, 0.0, 8.158]], "symbols": ["Zn", "Se", "Zn", "Se", "Zn", "Se", "Zn", "Se", "Zn", "Se", "Zn", "Se", "Zn", "Se", "Zn", "Te", "Zn", "Se", "Zn", "Se", "Zn", "Se", "Zn", "Te", "Zn", "Te", "Zn", "Te", "Zn", "Te", "Zn", "Te"], "positions_A": [[0.0, 0.0, 1.02], [0.0, 1.471, 3.059], [2.081, 2.942, 3.059], [2.081, 4.414, 1.02], [0.0, 0.0, 5.099], [0.0, 1.471, 7.138], [2.081, 2.942, 7.138], [2.081, 4.414, 5.099], [0.0, 5.885, 1.02], [0.0, 7.356, 3.059], [2.081, 8.828, 3.059], [2.081, 10.299, 1.02], [0.0, 5.885, 5.099], [0.0, 7.356, 7.138], [2.081, 8.828, 7.138], [2.081, 10.299, 5.099], [4.161, 0.0, 1.02], [4.161, 1.471, 3.059], [6.242, 2.942, 3.059], [6.242, 4.414, 1.02], [4.161, 0.0, 5.099], [4.161, 1.471, 7.138], [6.242, 2.942, 7.138], [6.242, 4.414, 5.099], [4.161, 5.885, 1.02], [4.161, 7.356, 3.059], [6.242, 8.828, 3.059], [6.242, 10.299, 1.02], [4.161, 5.885, 5.099], [4.161, 7.356, 7.138], [6.242, 8.828, 7.138], [6.242, 10.299, 5.099]]}, "structure_after_relaxing": {"cell_A": [[8.323, 0.0, 0.0], [0.0, 11.77, 0.0], [0.0, 0.0, 8.153]], "symbols": ["Zn", "Se", "Zn", "Se", "Zn", "Se", "Zn", "Se", "Zn", "Se", "Zn", "Se", "Zn", "Se", "Zn", "Te", "Zn", "Se", "Zn", "Se", "Zn", "Se", "Zn", "Te", "Zn", "Te", "Zn", "Te", "Zn", "Te", "Zn", "Te"], "positions_A": [[0.095, 0.093, 1.019], [0.032, 1.538, 3.021], [2.066, 2.958, 3.047], [2.05, 4.37, 1.019], [0.003, 0.204, 5.095], [0.032, 1.538, 7.169], [2.066, 2.958, 7.144], [2.03, 4.357, 5.095], [0.013, 5.828, 1.019], [0.04, 7.308, 3.026], [1.991, 8.847, 2.957], [2.052, 10.367, 1.019], [0.092, 5.923, 5.095], [0.04, 7.308, 7.165], [1.991, 8.847, 7.234], [2.052, 10.365, 5.095], [4.064, 0.058, 1.019], [4.129, 1.539, 3.022], [6.256, 2.858, 2.959], [6.284, 4.365, 1.019], [4.153, 0.165, 5.095], [4.129, 1.539, 7.169], [6.256, 2.858, 7.232], [6.269, 4.37, 5.095], [4.167, 5.655, 1.019], [4.131, 7.312, 3.027], [6.341, 8.734, 3.056], [6.267, 10.359, 1.019], [4.042, 5.749, 5.095], [4.131, 7.312, 7.164], [6.341, 8.734, 7.134], [6.267, 10.367, 5.095]]}}, "superlattice_before_relaxing": {"cell_A": [[8.323, 0.0, 0.0], [0.0, 11.77, 0.0], [0.0, 0.0, 33.194]], "symbols": ["Ga", "P", "Ga", "P", "Ga", "Sb", "Ga", "Sb", "Ga", "Sb", "Ga", "P", "Ga", "Sb", "Ga", "P", "Ga", "Sb", "Ga", "Sb", "Ga", "Sb", "Ga", "Sb", "Ga", "Sb", "Ga", "Sb", "Ga", "Sb", "Ga", "Sb", "Ga", "P", "Ga", "P", "Ga", "Sb", "Ga", "Sb", "Ga", "Sb", "Ga", "P", "Ga", "Sb", "Ga", "P", "Ga", "Sb", "Ga", "Sb", "Ga", "Sb", "Ga", "Sb", "Ga", "Sb", "Ga", "Sb", "Ga", "Sb", "Ga", "Sb", "Zn", "Se", "Zn", "Se", "Zn", "Se", "Zn", "Se", "Zn", "Se", "Zn", "Se", "Zn", "Se", "Zn", "Te", "Zn", "Se", "Zn", "Se", "Zn", "Se", "Zn", "Te", "Zn", "Te", "Zn", "Te", "Zn", "Te", "Zn", "Te", "Zn", "Se", "Zn", "Se", "Zn", "Se", "Zn", "Se", "Zn", "Se", "Zn", "Se", "Zn", "Se", "Zn", "Te", "Zn", "Se", "Zn", "Se", "Zn", "Se", "Zn", "Te", "Zn", "Te", "Zn", "Te", "Zn", "Te", "Zn", "Te"], "positions_A": [[0.148, 0.014, 1.188], [0.101, 1.426, 3.135], [1.966, 2.938, 3.035], [2.05, 4.369, 1.091], [0.167, 0.041, 5.132], [0.073, 1.423, 7.404], [2.07, 3.066, 7.546], [2.059, 4.359, 5.264], [0.162, 5.804, 1.06], [0.072, 7.388, 3.14], [2.073, 9.066, 3.165], [2.048, 10.337, 1.082], [0.029, 5.932, 5.281], [0.069, 7.389, 7.42], [2.049, 9.092, 7.387], [2.05, 10.342, 5.247], [4.005, 11.66, 1.064], [4.119, 1.438, 3.141], [6.417, 2.752, 3.152], [6.263, 4.368, 1.078], [3.986, 11.7, 5.267], [4.082, 1.429, 7.413], [6.245, 2.873, 7.388], [6.27, 4.366, 5.244], [3.989, 5.768, 1.085], [4.077, 7.387, 3.141], [6.236, 8.794, 3.139], [6.263, 10.344, 1.079], [4.136, 5.895, 5.26], [4.084, 7.388, 7.42], [6.256, 8.837, 7.413], [6.258, 10.334, 5.25], [0.148, 0.014, 9.633], [0.101, 1.426, 11.579], [1.966, 2.938, 11.479], [2.05, 4.369, 9.536], [0.167, 0.041, 13.576], [0.073, 1.423, 15.849], [2.07, 3.066, 15.991], [2.059, 4.359, 13.709], [0.162, 5.804, 9.504], [0.072, 7.388, 11.585], [2.073, 9.066, 11.61], [2.048, 10.337, 9.526], [0.029, 5.932, 13.725], [0.069, 7.389, 15.865], [2.049, 9.092, 15.831], [2.05, 10.342, 13.691], [4.005, 11.66, 9.508], [4.119, 1.438, 11.586], [6.417, 2.752, 11.597], [6.263, 4.368, 9.523], [3.986, 11.7, 13.712], [4.082, 1.429, 15.858], [6.245, 2.873, 15.832], [6.27, 4.366, 13.689], [3.989, 5.768, 9.53], [4.077, 7.387, 11.586], [6.236, 8.794, 11.584], [6.263, 10.344, 9.524], [4.136, 5.895, 13.704], [4.084, 7.388, 15.864], [6.256, 8.837, 15.857], [6.258, 10.334, 13.695], [0.095, 0.093, 17.908], [0.032, 1.538, 19.91], [2.066, 2.958, 19.936], [2.05, 4.37, 17.908], [0.003, 0.204, 21.984], [0.032, 1.538, 24.058], [2.066, 2.958, 24.033], [2.03, 4.357, 21.984], [0.013, 5.828, 17.908], [0.04, 7.308, 19.915], [1.991, 8.847, 19.846], [2.052, 10.367, 17.908], [0.092, 5.923, 21.984], [0.04, 7.308, 24.054], [1.991, 8.847, 24.123], [2.052, 10.365, 21.984], [4.064, 0.058, 17.908], [4.129, 1.539, 19.911], [6.256, 2.858, 19.848], [6.284, 4.365, 17.908], [4.153, 0.165, 21.984], [4.129, 1.539, 24.058], [6.256, 2.858, 24.121], [6.269, 4.37, 21.984], [4.167, 5.655, 17.908], [4.131, 7.312, 19.916], [6.341, 8.734, 19.946], [6.267, 10.359, 17.908], [4.042, 5.749, 21.984], [4.131, 7.312, 24.053], [6.341, 8.734, 24.023], [6.267, 10.367, 21.984], [0.095, 0.093, 26.061], [0.032, 1.538, 28.063], [2.066, 2.958, 28.089], [2.05, 4.37, 26.061], [0.003, 0.204, 30.137], [0.032, 1.538, 32.211], [2.066, 2.958, 32.185], [2.03, 4.357, 30.137], [0.013, 5.828, 26.061], [0.04, 7.308, 28.068], [1.991, 8.847, 27.998], [2.052, 10.367, 26.061], [0.092, 5.923, 30.137], [0.04, 7.308, 32.206], [1.991, 8.847, 32.276], [2.052, 10.365, 30.137], [4.064, 0.058, 26.061], [4.129, 1.539, 28.064], [6.256, 2.858, 28.0], [6.284, 4.365, 26.061], [4.153, 0.165, 30.137], [4.129, 1.539, 32.21], [6.256, 2.858, 32.274], [6.269, 4.37, 30.137], [4.167, 5.655, 26.061], [4.131, 7.312, 28.069], [6.341, 8.734, 28.098], [6.267, 10.359, 26.061], [4.042, 5.749, 30.137], [4.131, 7.312, 32.205], [6.341, 8.734, 32.176], [6.267, 10.367, 30.137]]}, "superlattice_after_relaxing": {"cell_A": [[8.323, 0.0, 0.0], [0.0, 11.77, 0.0], [0.0, 0.0, 33.194]], "symbols": ["Ga", "P", "Ga", "P", "Ga", "Sb", "Ga", "Sb", "Ga", "Sb", "Ga", "P", "Ga", "Sb", "Ga", "P", "Ga", "Sb", "Ga", "Sb", "Ga", "Sb", "Ga", "Sb", "Ga", "Sb", "Ga", "Sb", "Ga", "Sb", "Ga", "Sb", "Ga", "P", "Ga", "P", "Ga", "Sb", "Ga", "Sb", "Ga", "Sb", "Ga", "P", "Ga", "Sb", "Ga", "P", "Ga", "Sb", "Ga", "Sb", "Ga", "Sb", "Ga", "Sb", "Ga", "Sb", "Ga", "Sb", "Ga", "Sb", "Ga", "Sb", "Zn", "Se", "Zn", "Se", "Zn", "Se", "Zn", "Se", "Zn", "Se", "Zn", "Se", "Zn", "Se", "Zn", "Te", "Zn", "Se", "Zn", "Se", "Zn", "Se", "Zn", "Te", "Zn", "Te", "Zn", "Te", "Zn", "Te", "Zn", "Te", "Zn", "Se", "Zn", "Se", "Zn", "Se", "Zn", "Se", "Zn", "Se", "Zn", "Se", "Zn", "Se", "Zn", "Te", "Zn", "Se", "Zn", "Se", "Zn", "Se", "Zn", "Te", "Zn", "Te", "Zn", "Te", "Zn", "Te", "Zn", "Te"], "positions_A": [[0.122, 0.079, 1.19], [0.095, 1.5, 3.124], [1.958, 3.008, 3.008], [2.03, 4.376, 1.041], [0.167, 0.113, 5.116], [0.078, 1.514, 7.373], [2.071, 3.161, 7.513], [2.065, 4.444, 5.227], [0.136, 5.817, 1.018], [0.067, 7.495, 3.051], [2.077, 9.176, 3.198], [2.034, 10.418, 1.133], [0.033, 6.023, 5.2], [0.074, 7.463, 7.368], [2.056, 9.165, 7.379], [2.056, 10.426, 5.264], [4.021, 11.717, 0.969], [4.127, 1.511, 3.061], [6.425, 2.834, 3.177], [6.268, 4.35, 1.063], [3.99, 11.79, 5.214], [4.085, 1.521, 7.372], [6.251, 2.962, 7.392], [6.275, 4.451, 5.251], [3.999, 5.7, 1.197], [4.079, 7.478, 3.123], [6.228, 8.921, 3.105], [6.278, 10.374, 0.97], [4.144, 5.981, 5.236], [4.091, 7.466, 7.393], [6.262, 8.914, 7.395], [6.257, 10.415, 5.24], [0.153, 0.097, 9.591], [0.109, 1.512, 11.531], [1.965, 3.031, 11.446], [2.051, 4.459, 9.502], [0.166, 0.153, 13.53], [0.038, 1.452, 15.825], [2.076, 3.02, 15.86], [2.061, 4.453, 13.672], [0.162, 5.894, 9.474], [0.083, 7.472, 11.57], [2.079, 9.162, 11.563], [2.055, 10.426, 9.493], [0.028, 6.033, 13.734], [0.036, 7.424, 15.92], [2.065, 9.033, 15.612], [2.058, 10.446, 13.626], [4.011, 11.752, 9.479], [4.116, 1.525, 11.571], [6.422, 2.828, 11.592], [6.265, 4.455, 9.526], [4.0, 11.814, 13.725], [4.128, 1.459, 15.94], [6.252, 2.96, 15.815], [6.281, 4.455, 13.676], [3.992, 5.853, 9.493], [4.077, 7.476, 11.533], [6.242, 8.873, 11.559], [6.268, 10.427, 9.5], [4.152, 5.973, 13.631], [4.129, 7.413, 15.797], [6.253, 8.9, 15.74], [6.266, 10.448, 13.642], [0.097, -0.015, 17.951], [0.022, 1.468, 19.935], [2.062, 2.875, 19.966], [2.074, 4.363, 17.965], [-0.003, 0.134, 22.013], [0.025, 1.453, 24.095], [2.057, 2.87, 24.068], [2.019, 4.27, 22.022], [0.02, 5.811, 17.965], [0.045, 7.218, 20.012], [1.992, 8.739, 19.818], [2.073, 10.264, 17.859], [0.092, 5.834, 22.055], [0.038, 7.243, 24.092], [1.989, 8.786, 24.122], [2.047, 10.291, 21.959], [4.058, -0.016, 18.056], [4.126, 1.484, 20.013], [6.244, 2.799, 19.84], [6.264, 4.348, 17.891], [4.145, 0.091, 22.049], [4.124, 1.465, 24.102], [6.252, 2.784, 24.123], [6.264, 4.298, 21.989], [4.168, 5.735, 17.789], [4.127, 7.216, 19.933], [6.341, 8.606, 20.004], [6.246, 10.275, 18.001], [4.025, 5.662, 22.005], [4.122, 7.238, 24.07], [6.334, 8.657, 24.046], [6.261, 10.295, 22.005], [0.088, 0.004, 26.1], [0.023, 1.453, 28.108], [2.059, 2.868, 28.118], [2.048, 4.29, 26.092], [0.019, 0.101, 30.182], [0.067, 1.461, 32.271], [2.057, 2.994, 32.319], [2.026, 4.267, 30.168], [0.017, 5.751, 26.081], [0.034, 7.227, 28.08], [1.99, 8.756, 28.035], [2.049, 10.282, 26.088], [0.099, 5.823, 30.125], [0.106, 7.265, 32.164], [1.984, 8.921, 32.494], [2.052, 10.255, 30.194], [4.058, -0.019, 26.086], [4.128, 1.463, 28.074], [6.252, 2.793, 27.996], [6.282, 4.297, 26.058], [4.136, 0.054, 30.11], [4.072, 1.455, 32.158], [6.234, 2.734, 32.259], [6.259, 4.287, 30.139], [4.163, 5.587, 26.087], [4.13, 7.224, 28.117], [6.337, 8.65, 28.115], [6.257, 10.279, 26.083], [4.024, 5.67, 30.201], [4.097, 7.286, 32.266], [6.383, 8.667, 32.249], [6.266, 10.273, 30.159]]}, "run_times": ["r²SCAN+rVV10 relaxation of a strained layer in VASP, 2 runs (32 atoms): 2,041 to 2,256 s each on 16 vCPUs (AMD EPYC).", "r²SCAN and HSE06 levels of a strained layer in VASP, 2 runs (32 atoms): 2,377 to 2,558 s each on 16 vCPUs (AMD EPYC, Intel Xeon).", "r²SCAN levels of a strained layer, without and with spin–orbit coupling, in VASP, 2 runs (32 atoms): 777 to 1,082 s each on 16 vCPUs (AMD EPYC, Intel Xeon).", "r²SCAN relaxation of the superlattice in VASP (128 atoms): 1,562 s on 60 vCPUs (AMD EPYC)."]}